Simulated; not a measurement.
{"material": "amorphous Ta₂O₅", "defect": "interstitial Al", "method": "These results are calculated by density functional theory, in the hybrid HSE06 unless a key names another functional. The film is modelled by 6 periodic cells, with no surface, which were chosen from 8 for a low energy and a wide gap. First the learned potential PET-MAD-S 1.6 quenched them from the melt at about 70 K/ps, with springs to keep hot anions from pairing. r²SCAN then aged each by keeping whichever of over 100 local disturbances lowered it, and r²SCAN+rVV10 relaxed it to zero stress. Plain r²SCAN then relaxed its atoms once more. Each site is a random hollow of a cell. The film only relaxes about the defect, and isn't melted or annealed with it, so an impurity that was there during growth may be bonded otherwise. The search can move the defect by a bond or more, and to another place at each charge. Our plane-wave PAW DFT code relaxed each charge at fixed volume and spin, first in r²SCAN (500 eV) from distorted starts and from the neighbouring charges' structures, and then in HSE06 (450 eV) from the best of those, at Γ. Spin–orbit coupling and zero-point motion are left out. Charged cells have Kumagai and Oba's correction, and vertical levels that of Gake et al., both in our own code, with the film's dielectric constants from perturbation theory in r²SCAN, at Γ in one to three of its cells.", "known_error": "In our tests, mostly on vacancies, H and main-group guests in oxides and nitrides, a site's thermodynamic level in HSE06 moved by 0.05 eV in VASP at the same structures (root mean square), by 0.2 in a cell four times as large, and by 0.2 with 60% more starts, which moved a mean of six sites by 0.1. Most hardly moved, and a few by 1 eV or more. Those starts moved HSE06's vertical levels by 0.4 eV, and formation energies in both HSE06 and r²SCAN by 0.2, apart from two sites in Si₃N₄. Where we compared them, HSE06's gaps of such cells lay from about 1.5 eV under measured ones (SiO₂ and AlN) to about 1 over (Nb₂O₅), so whether a level near an edge is in a real film's gap isn't settled.", "check_against_measurements": "In HSE06, eleven vertical levels in amorphous oxides were 0.9 eV from measured absorption, photoemission and detrapping energies (root mean square), which misses our bar of 0.6, though an absorption also has the attraction that these leave out. The error in a change was 1.2 eV, against 2.1 for predicting none. HSE06's thermodynamic levels in two silicate glasses failed against redox potentials in melts: under 80% of pairs were in order, and changes were worse than predicting none. A melt compensates each charge and these cells don't, and the errors follow the defect's charge, by about 1 eV for each unit.", "definitions": "A level is the Fermi level at which two relaxed charges are equal in energy, whatever barrier lies between them. A vertical level keeps the atoms of its first charge, and has no attraction between electron and hole. Each method's edges are its own highest filled and lowest empty levels of the same cell with nothing added. They can be tail states, and they and the film's own traps can lie on the miscoordinated atoms that a fast quench leaves. U is the level at which a charge gains an electron less that at which it loses one. It is given only at sites where every carrier is on or beside the defect, and the spin on the Al changes in both steps with no bond between anions made or broken, so its mean needn't be the difference of the mean levels. A carrier counts as spread if under about half of it lies in a sphere of 15 atoms' volume. So small a cell can't hold a shallow, hydrogen-like state. A state with no unpaired electron is spin-restricted. Each method has its own state of each charge, which is the lowest that it found, except that one with a spread carrier has to be 0.7 eV lower to count, and one with a carrier trapped elsewhere 0.5 eV. Charges that weren't tried can be lower, as the film itself can trap further carriers. A bond is any contact within 0.45 Å of the covalent radii's sum that no third atom bridges at over 80°. Formation energies have the Fermi level at the method's own valence edge, and exchange atoms with fcc Al. They leave out what the glass itself gained, where undoing the defect shows a gain. If the Al held all the change, its formal valence would be the charge. An atom's spin or share is that in its Voronoi cell.", "charges_tried": ["+3", "+2", "+1"], "site": "2 of 6", "place_angstrom": [7.7, 8.41, 7.96], "the_host_cells_atoms_by_number_of_bonds_in_r2scan": {"O": {"2": 39, "3": 36}, "Ta": {"5": 3, "6": 19, "7": 7, "8": 1}}, "structure_before_relaxing_made_from_the_r2scan_host": {"lattice_angstrom": [[10.972, 0.326, 0.178], [0.326, 10.692, 0.306], [0.178, 0.302, 11.403]], "positions_angstrom": {"O1": [9.12, 1.11, 5.41], "O2": [6.64, 9.66, 9.04], "O3": [6.94, 6.23, 7.43], "O4": [2.41, 11.3, 6.2], "O5": [-0.69, 6.85, 5.86], "O6": [0.71, 10.57, 8.87], "O7": [4.7, 2.61, 10.35], "O8": [5.0, 7.22, 8.99], "O9": [5.05, 10.96, 4.93], "O10": [4.13, 5.21, 5.41], "O11": [1.78, 2.2, 9.85], "O12": [7.24, 2.14, 0.61], "O13": [6.12, 8.64, 3.87], "O14": [2.3, 6.56, 7.61], "O15": [3.1, 6.68, 10.69], "O16": [1.21, -0.17, 0.06], "O17": [9.2, 5.9, 4.28], "O18": [11.85, 8.94, 10.78], "O19": [10.72, 2.73, 11.84], "O20": [6.11, 3.66, 3.48], "O21": [3.36, 7.73, 4.37], "O22": [10.75, 1.38, 3.61], "O23": [0.74, 7.41, 3.54], "O24": [1.09, 4.45, 0.43], "O25": [10.9, 8.22, 8.24], "O26": [6.83, 5.93, 4.72], "O27": [7.34, 10.65, 6.46], "O28": [9.76, 2.86, 9.66], "O29": [2.49, 4.42, 9.53], "O30": [5.36, 8.13, 11.57], "O31": [5.08, 6.54, 2.51], "O32": [4.83, 9.87, 7.11], "O33": [9.37, 0.71, 1.64], "O34": [8.5, 4.32, 6.14], "O35": [7.92, 8.31, 6.05], "O36": [9.06, 9.84, 4.25], "O37": [0.17, 4.16, 8.31], "O38": [1.68, 2.04, 1.8], "O39": [10.62, 2.53, 6.91], "O40": [9.73, 5.13, 11.0], "O41": [7.64, 4.14, 8.94], "O42": [5.32, 7.67, 6.09], "O43": [-1.21, 10.54, 10.7], "O44": [2.3, 7.06, 1.43], "O45": [9.37, 5.84, 7.84], "O46": [1.03, 5.11, 5.94], "O47": [9.27, 8.24, 10.52], "O48": [0.05, 4.51, 2.79], "O49": [8.17, 2.11, 7.61], "O50": [3.13, 0.96, 8.37], "O51": [4.05, 9.06, 2.14], "O52": [7.53, 6.54, 10.31], "O53": [1.52, 9.93, 2.88], "O54": [2.13, 5.14, 3.78], "O55": [3.35, 3.11, 3.4], "O56": [2.87, 3.1, 7.06], "O57": [10.34, 6.9, 1.13], "O58": [4.72, 1.64, 1.7], "O59": [1.23, 2.74, 4.7], "O60": [5.44, 5.37, 10.97], "O61": [3.26, 9.29, 9.56], "O62": [6.61, 10.23, 1.36], "O63": [3.38, 4.55, 1.39], "O64": [5.05, 10.72, 10.9], "O65": [4.38, 2.5, 5.35], "O66": [4.72, 4.62, 8.47], "O67": [7.19, 1.25, 9.94], "O68": [7.52, 7.62, 1.45], "O69": [7.94, 5.13, 1.75], "O70": [11.21, 10.17, 6.13], "O71": [0.66, 6.06, 9.71], "O72": [6.82, 1.14, 3.43], "O73": [8.72, 3.01, 3.49], "O74": [9.09, 10.19, 8.16], "O75": [5.35, 1.66, 7.69], "Ta76": [2.46, 8.34, 2.86], "Ta77": [4.45, 6.31, 12.17], "Ta78": [7.82, 4.61, 3.48], "Ta79": [5.12, 9.08, 9.89], "Ta80": [0.24, 5.82, 4.24], "Ta81": [0.33, 6.09, 7.58], "Ta82": [2.77, 3.79, 5.21], "Ta83": [5.98, 8.61, 1.94], "Ta84": [0.95, 6.64, -0.04], "Ta85": [8.39, 6.34, 6.15], "Ta86": [1.78, 3.88, 2.24], "Ta87": [0.42, 0.71, 1.55], "Ta88": [5.6, 1.16, 0.05], "Ta89": [11.29, 4.23, 10.46], "Ta90": [8.83, 1.56, -0.27], "Ta91": [9.37, 9.85, 6.15], "Ta92": [8.78, 6.74, 11.74], "Ta93": [8.68, 1.03, 3.46], "Ta94": [0.26, 1.14, 5.36], "Ta95": [10.26, 9.46, 9.58], "Ta96": [5.11, 2.06, 3.51], "Ta97": [3.45, 2.87, 8.94], "Ta98": [7.32, 11.47, 8.37], "Ta99": [3.45, 6.04, 8.92], "Ta100": [6.5, 5.53, 9.11], "Ta101": [6.09, 9.38, 5.7], "Ta102": [3.84, 0.93, 6.44], "Ta103": [4.97, 6.63, 4.59], "Ta104": [2.15, 10.82, 9.91], "Ta105": [9.28, 3.69, 7.79], "Al106": [7.7, 8.41, 7.96]}}, "gap_in_hse06_ev": 4.84, "gap_in_r2scan_ev": 3.73, "levels": [{"charges": "+3/+2", "above_valence_edge_in_hse06_ev": 4.24, "below_conduction_edge_in_hse06_ev": 0.6, "above_valence_edge_in_r2scan_ev": 3.43, "notes_on_hse06": ["Here a carrier lies mainly on the film's atoms beyond the defect's first neighbours at charge +2, in a trap that the film has anyway or that the defect made."]}, {"charges": "+2/+1", "above_valence_edge_in_hse06_ev": 4.28, "below_conduction_edge_in_hse06_ev": 0.56, "above_valence_edge_in_r2scan_ev": 3.51, "notes_on_hse06": ["Here a carrier lies mainly on the film's atoms beyond the defect's first neighbours at charge +2 and +1, in a trap that the film has anyway or that the defect made."]}], "states_in_hse06": [{"charge": "+3", "unpaired_electrons": 0, "lowest_of_the_charges_tried_at_fermi_levels": "below 4.24 eV", "formation_energy_in_r2scan_ev": -10.4, "correction_included_in_hse06_ev": 0.94, "bonds_of_the_added_Al": "O at 1.79, O at 1.79, O at 1.80, O at 1.87, O at 1.98 Å", "unpaired_electrons_tried_in_either_method": [0], "starts": {"HSE06": 1, "r²SCAN": 8}, "largest_force_ev_per_angstrom": 0.009, "relaxed_positions_of_atoms_that_moved_over_0.15_angstrom": {"O2": [6.9, 9.16, 8.93], "O5": [-0.65, 6.7, 5.8], "O25": [11.36, 8.27, 8.29], "O27": [7.38, 10.66, 6.65], "O29": [2.4, 4.39, 9.41], "O32": [5.09, 10.06, 7.42], "O34": [8.75, 4.52, 6.52], "O37": [-0.21, 4.34, 8.28], "O39": [10.66, 2.37, 7.0], "O43": [-1.06, 10.51, 10.69], "O45": [9.21, 6.82, 7.97], "O47": [9.34, 8.25, 10.38], "O49": [8.09, 1.77, 7.74], "O52": [7.53, 6.74, 10.08], "O60": [5.56, 5.45, 11.0], "O61": [3.32, 9.38, 9.73], "O62": [6.38, 10.2, 1.26], "O64": [5.6, 10.78, 10.22], "O67": [7.36, 1.24, 9.99], "O68": [7.43, 7.68, 1.32], "O74": [9.19, 9.6, 8.17], "O75": [5.33, 1.84, 7.78], "Ta79": [5.12, 8.94, 9.79], "Ta91": [9.3, 9.98, 6.14], "Ta95": [10.63, 9.48, 9.53], "Ta98": [6.95, 11.28, 8.57], "Ta105": [9.19, 3.25, 7.86], "Al106": [8.28, 8.02, 8.94]}}, {"charge": "+2", "unpaired_electrons": 1, "carriers": "some trapped elsewhere in the film", "lowest_of_the_charges_tried_at_fermi_levels": "above 4.24 eV and below 4.28 eV", "formation_energy_in_r2scan_ev": -6.97, "correction_included_in_hse06_ev": 0.55, "bonds_of_the_added_Al": "O at 1.79, O at 1.80, O at 1.81, O at 1.88, O at 1.96 Å", "atoms_with_most_spin": [{"atom": "Ta101", "spin": 0.54, "from_the_added_atom_angstrom": 4.2, "bonds": "O at 1.93, O at 1.98, O at 2.02, O at 2.02, O at 2.16, O at 2.22 Å"}], "other_minima": [{"uncorrected_energy_over_this_in_hse06_ev": 0.11, "unpaired_electrons": 1}], "unpaired_electrons_tried_in_either_method": [1], "starts": {"HSE06": 2, "r²SCAN": 16}, "largest_force_ev_per_angstrom": 0.033, "relaxed_positions_of_atoms_that_moved_over_0.15_angstrom": {"O2": [6.91, 9.18, 8.97], "O5": [-0.63, 6.67, 5.81], "O25": [11.38, 8.26, 8.3], "O27": [7.39, 10.69, 6.68], "O30": [5.24, 8.2, 11.48], "O32": [5.17, 10.2, 7.49], "O34": [8.77, 4.51, 6.53], "O37": [-0.19, 4.33, 8.29], "O39": [10.66, 2.35, 7.01], "O45": [9.23, 6.8, 7.99], "O47": [9.35, 8.24, 10.37], "O49": [8.06, 1.79, 7.74], "O52": [7.54, 6.74, 10.07], "O60": [5.56, 5.46, 10.99], "O61": [3.3, 9.38, 9.7], "O62": [6.38, 10.2, 1.25], "O64": [5.56, 10.8, 10.25], "O67": [7.33, 1.24, 9.99], "O68": [7.44, 7.68, 1.29], "O74": [9.21, 9.58, 8.17], "O75": [5.29, 1.93, 7.84], "Ta79": [5.12, 8.96, 9.77], "Ta91": [9.24, 9.98, 6.14], "Ta95": [10.63, 9.47, 9.53], "Ta98": [6.89, 11.32, 8.55], "Ta105": [9.19, 3.25, 7.86], "Al106": [8.29, 8.02, 8.92]}}, {"charge": "+1", "unpaired_electrons": 0, "carriers": "some trapped elsewhere in the film", "lowest_of_the_charges_tried_at_fermi_levels": "above 4.28 eV", "formation_energy_in_r2scan_ev": -3.45, "correction_included_in_hse06_ev": 0.3, "bonds_of_the_added_Al": "O at 1.79, O at 1.80, O at 1.80, O at 1.86, O at 1.99 Å", "trapped_pairs": [{"what": "a pair of electrons", "mainly_on": [{"atom": "Ta99", "share": 0.29, "from_the_added_atom_angstrom": 5.2, "bonds": "O at 1.83, O at 1.95, O at 2.02, O at 2.06, O at 2.09, O at 2.76 Å"}, {"atom": "Ta100", "share": 0.2, "from_the_added_atom_angstrom": 3.1, "bonds": "O at 1.87, O at 1.95, O at 2.01, O at 2.04, O at 2.11, O at 2.17 Å"}]}], "other_minima": [{"uncorrected_energy_over_this_in_hse06_ev": 0.29, "unpaired_electrons": 2}, {"uncorrected_energy_over_this_in_hse06_ev": 0.33, "unpaired_electrons": 2, "carriers": "some away from the defect"}], "unpaired_electrons_tried_in_either_method": [0, 2], "starts": {"HSE06": 3, "r²SCAN": 34}, "largest_force_ev_per_angstrom": 0.037, "relaxed_positions_of_atoms_that_moved_over_0.15_angstrom": {"O2": [6.93, 9.17, 8.94], "O5": [-0.59, 6.68, 5.82], "O7": [4.51, 2.47, 10.52], "O11": [1.61, 2.23, 9.86], "O14": [2.36, 6.32, 7.61], "O25": [11.42, 8.25, 8.29], "O27": [7.37, 10.61, 6.65], "O29": [2.33, 4.38, 9.54], "O32": [4.99, 9.96, 7.38], "O34": [8.78, 4.52, 6.44], "O37": [-0.21, 4.33, 8.28], "O39": [10.64, 2.39, 6.99], "O43": [-1.06, 10.52, 10.64], "O45": [9.2, 6.81, 7.96], "O47": [9.35, 8.24, 10.37], "O49": [8.17, 1.72, 7.77], "O52": [7.56, 6.71, 10.08], "O61": [3.32, 9.45, 9.83], "O62": [6.38, 10.2, 1.26], "O64": [5.68, 10.81, 10.21], "O66": [4.84, 4.24, 8.58], "O67": [7.37, 1.33, 10.03], "O74": [9.21, 9.56, 8.15], "Ta95": [10.63, 9.46, 9.53], "Ta98": [7.04, 11.27, 8.59], "Ta99": [3.56, 5.86, 8.92], "Ta100": [6.3, 5.55, 8.97], "Ta104": [2.15, 10.98, 9.98], "Ta105": [9.1, 3.35, 7.93], "Al106": [8.28, 7.99, 8.94]}}]}